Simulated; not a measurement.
{"formula": "PbS", "space_group": "Fm-3m", "property": "Raman spectrum", "method": {"name": "harmonic modes at Γ, from force constants by displacements in r²SCAN+rVV10, and Born charges by perturbation theory in r²SCAN", "program": "The DFT code, with our own scripts for the modes and their symmetries", "known_error": "In our tests on 40 insulators, half of 110 measured Raman lines were met within 1.4%, and nine in ten within 7%."}, "notes": ["The vibrations are calculated without spin–orbit coupling, which can shift them with such heavy atoms.", "The remaining notes are on the crystal's structure and ground state.", "The ground state's two gaps alone don't show whether spin–orbit coupling has inverted the bands.", "Without spin–orbit coupling, the gap in r²SCAN+rVV10 of a compound of Pb, Bi or Po can be far wider than the real one, as it is in PbTe and Bi₂Te₃.", "With spin–orbit coupling a gap in r²SCAN+rVV10 is usually too narrow, unless the bands are inverted, so it needn't be nearer the real one than the gap without."], "structure": {"cell": {"a": 5.941}, "sites": [["Pb", "4a", 0, 0, 0], ["S", "4b", 0.5, 0.5, 0.5]], "relaxed_in": "r²SCAN+rVV10", "starting_structure": "a measured one from the Crystallography Open Database"}, "values": {"lines_allowed_by_symmetry": 0, "strongest_line_cm-1": null, "strongest_line_percent_of_area": null, "strongest_line_efficiency_1e-9_per_cm_per_sr": 0, "total_efficiency_1e-9_per_cm_per_sr": 0, "lines": [], "optical_modes_by_where_symmetry_allows_them": {"infrared": "T1u"}, "mean_electronic_permittivity": 14.36}, "measured": ["The measured highest zone-centre phonon that isn't an LO mode is 65 cm⁻¹, at 300 K (quoted by Zhang et al., Physical Review B, 2009).", "A measured frequency includes anharmonicity, which a harmonic one leaves out, and a mode that the measurement doesn't see can lie higher.", "Measured: electronic permittivity 17 (298 K).", "Measured: electronic permittivity 17.2 (NaCl type, 300 K).", "Measured: electronic permittivity 17.9 (298 K)."], "ground_state": {"method": "r²SCAN+rVV10", "program": "dft", "energy_above_hull_meV_per_atom": 0, "magnetic_order": "none"}, "notes_on_the_results": {"notes": ["There is no first-order Raman line. Weaker scattering by pairs of phonons isn't calculated.", "A separate calculation of its harmonic spectrum, by frozen waves, found no imaginary mode at its own wavevectors."]}, "run_times": {"this_property": ["r²SCAN+rVV10 finite-difference Γ-point phonons with their ground state (2 atoms, 9×9×9 k-mesh): 15 s on 4 vCPUs (Intel Xeon).", "r²SCAN+rVV10 finite-difference Γ-point phonons with their ground state (2 atoms, 14×14×14 k-mesh): 6 s on 16 vCPUs (Intel Xeon).", "r²SCAN DFPT permittivity and Born charges with their ground state (2 atoms, 9×9×9 k-mesh, 12×12×12 k-mesh for the field's response in a reduced basis): 71 s on 4 vCPUs (Intel Xeon).", "Together these used 7.3 vCPU-minutes."]}}